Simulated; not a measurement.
{"molecule": "SbCl3(PMe3)", "what": "The cross section and rate for the ionisation of trichloro(trimethylphosphine)antimony by electrons, with its polarisability, in the gas", "formula": "C3H9Cl3PSb", "ligands": {"PMe3": "trimethylphosphine"}, "about": "Each species is calculated as one molecule in vacuum, in its lowest form found. Molecules are chosen to fill series, and some have never been made.", "series": ["The ions of MCl3(PMe3), in the gas", "The ions of SbCl3L (L neutral), in the gas"], "method": {"structure": "The lowest form found of the neutral, a singlet, from starts that the learned potential OrbMol-v2 proposed. It was relaxed in ωB97X-D3(BJ), in PySCF.", "cross_section": "The binary-encounter-Bethe (BEB) model of Kim and Rudd (Phys. Rev. A 50, 3954), a formula with no fitted constant, on the binding and kinetic energies of Hartree–Fock orbitals from PySCF 2.15.1. Those are in def2-TZVP. The level with the largest share (91%) of the orbital that ωB97X-D3(BJ)'s ion lacks is moved to ωB97M-V's vertical ionisation energy, as is any that lies above that, and the others keep Hartree–Fock's energies, which are often too deep. The rates depend strongly on those levels, so they're rougher than the peak. It's the total over all the ions that a collision gives, but leaves out excitation followed by autoionisation. Orbitals of like energies are listed together. Atoms beyond Ne have that basis uncontracted, and SBKJC core potentials, after Huo and Kim (Chem. Phys. Lett. 319, 576). Ionisation from those cores is left out.", "on_G₀W₀'s_levels": "The same sum, on ωB97X-D3(BJ)'s orbitals in that basis, with their binding energies from PySCF's G₀W₀ (density-fitted, by analytic continuation), and with no level moved. Each estimates a band of the photoelectron spectrum, without spin–orbit coupling, though beyond about 20 eV a real band often breaks up into satellites. Levels that DFT puts deeper than 40 eV only keep DFT's energies, and are marked so. A level's make-up is Löwdin's, in the free atoms' orbitals.", "dipole_and_polarisability": "ωB97M-V without its VV10 term, in PySCF, with all electrons in x2c-TZVPPall and diffuse functions. The polarisability is the electronic part alone, from the dipole in small static fields."}, "checks_against_measurements": ["On 13 measured peak cross sections of main-group molecules (etchants, CO2 and halides of Si, Ga, Ge and Sn), BEB on Hartree–Fock's levels is off by a mean of 1.54 Å² (20.6%), and it misses the limits that were set beforehand (20% in values, 50% in their differences, and 85% of those with the right sign). Its mean signed error is -9.8%, and its largest is 3.71 Å². Its differences between related molecules are 38% off, and 10 of the 11 that are clearly not zero have the right sign. On those 13, BEB on G₀W₀'s levels is off by 22.7%, and misses the limits too. On 7 more (alcohols, oxides of nitrogen and C2H2), which are too few to judge, the two are off by 12.5% and 20.6%, or 16.1% and 19.5% with a rough value for SiMe4.", "The rates, and the cross sections away from the peak, aren't checked.", "On 240 measured photoelectron bands up to 20 eV, of 50 small closed-shell molecules with no metal (matched in order), G₀W₀ is off by a mean of 0.24 eV (1.6%) and at most 1.0 eV, which passes the limit of 3% that was set beforehand. On 58 measured first bands of closed shells, many with heavy atoms, G₀W₀ is off by a mean of 0.15 eV (1.3%) and at most 0.5 eV, which passes the limit of 3% that was set beforehand. Radicals' aren't checked.", "On 16 measured polarisabilities (of hydrides, halides, three metallocenes and OsO4), ωB97M-V is off by a mean of 0.31 Å³ (3.6%), which passes the limit of 6% that was set beforehand, as do its trends. It had no case like this one, so this counts as unchecked."], "vertical_ionisation_energy_eV": {"ωB97M-V": 8.82, "PBE0-D3(BJ)": 8.69, "r²SCAN-D4": 8.63, "B2GP-PLYP-D3(BJ)": 8.77, "CCSD(T)": 8.77}, "Hartree–Fock_orbitals_[binding_eV,kinetic_eV,electrons]": [[9.2, 22.0, 2, "moved to the ionisation energy"], [10.7, 23.7, 2], [11.8, 23.1, 2], [12.0, 22.7, 8], [13.2, 19.9, 2], [13.7, 22.6, 4], [14.4, 26.3, 4], [15.8, 27.7, 2], [16.4, 26.0, 4], [17.2, 24.0, 4], [17.5, 21.5, 2], [19.2, 17.1, 2], [21.8, 19.0, 2], [26.8, 33.6, 4], [28.4, 14.3, 4], [28.7, 16.3, 2], [29.8, 20.3, 2], [306.5, 435.9, 6]], "BEB_cross_section_Å²": {"10 eV": 0.265, "12 eV": 0.905, "15 eV": 3.79, "20 eV": 9.57, "30 eV": 17.7, "50 eV": 24.1, "70 eV": 25.1, "100 eV": 23.9, "200 eV": 18.4, "500 eV": 10.5, "1000 eV": 6.29}, "its_peak": {"eV": 68, "Å²": 25.1}, "BEB_rate_coefficient_for_Maxwellian_electrons_m³_per_s": {"kT = 2 eV": {"value": 6.5e-16, "with_the_methods'_highest_and_lowest_ionisation_energies": [6.5e-16, 7e-16]}, "kT = 3 eV": {"value": 5.2e-15, "with_the_methods'_highest_and_lowest_ionisation_energies": [5.2e-15, 5.4e-15]}, "kT = 5 eV": {"value": 3.4e-14, "with_the_methods'_highest_and_lowest_ionisation_energies": [3.4e-14, 3.5e-14]}, "kT = 10 eV": {"value": 1.8e-13, "with_the_methods'_highest_and_lowest_ionisation_energies": [1.8e-13, 1.8e-13]}}, "on_G₀W₀'s_levels": {"G₀W₀_levels_[binding_eV,kinetic_eV,electrons,make-up]": [[8.9, 23.1, 2, "67% Cl 3p"], [10.0, 24.1, 2, "63% Cl 3p"], [10.9, 23.3, 6, "97% Cl 3p"], [11.1, 22.5, 4, "98% Cl 3p"], [12.2, 20.0, 2, "38% Cl 3p, 24% Sb 5p"], [12.7, 23.6, 4, "53% Cl 3p, 21% C 2p"], [13.3, 25.8, 4, "42% C 2p, 22% Cl 3p"], [14.8, 28.3, 2, "59% C 2p, 38% H 1s"], [15.3, 26.3, 4, "59% C 2p, 34% H 1s"], [16.0, 24.1, 4, "57% C 2p, 27% H 1s"], [16.2, 21.6, 2, "50% C 2p, 27% H 1s"], [17.4, 18.4, 2, "31% Sb 5s, 22% C 2p"], [19.4, 18.9, 2, "17% Sb 5s"], [23.6, 34.4, 4, "51% C 2s, 34% H 1s"], [23.9, 14.9, 6, "83% Cl 3s"], [25.7, 20.0, 2, "31% C 2s, 25% P 3s"], [280.5, 435.5, 6, "99% C 1s", "DFT's"]], "BEB_cross_section_Å²": {"10 eV": 0.237, "12 eV": 1.62, "15 eV": 5.44, "20 eV": 12.3, "30 eV": 21.5, "50 eV": 28.1, "70 eV": 28.8, "100 eV": 27.2, "200 eV": 20.6, "500 eV": 11.7, "1000 eV": 6.95}, "its_peak": {"eV": 65, "Å²": 28.9}, "BEB_rate_coefficient_for_Maxwellian_electrons_m³_per_s": {"kT = 2 eV": 9.1e-16, "kT = 3 eV": 7.2e-15, "kT = 5 eV": 4.5e-14, "kT = 10 eV": 2.2e-13}, "agreement": "Its first level, at 8.91 eV, is 1% above ωB97M-V's vertical ionisation energy without its spin–orbit shift. Its peak is 15% above that on Hartree–Fock's levels, and its rate at kT = 3 eV is 37% above theirs."}, "in_ωB97M-V": {"dipole_moment_D": 5.3, "mean_polarisability_Å³": 23.0}, "atoms_in_ωB97X-D3(BJ)_Å": "Sb 0.000 0.000 0.000; Cl -2.260 0.843 -0.601; Cl 1.675 1.683 0.744; Cl 0.085 -2.225 1.101; C -2.407 -0.335 2.663; P -0.900 0.579 2.286; C -1.296 2.330 2.426; C 0.286 0.198 3.587; H -2.189 -1.410 2.629; H -2.765 -0.054 3.665; H -3.169 -0.093 1.910; H -2.051 2.586 1.670; H -0.385 2.917 2.245; H -1.685 2.540 3.433; H -0.144 0.463 4.565; H 1.204 0.774 3.411; H 0.516 -0.875 3.556", "run_times": ["ωB97X-D3(BJ) relaxations of a neutral species, with its vibrations, and its single points in four functionals and with spin–orbit coupling, and its ions at that structure, its Hartree–Fock orbitals and its dipole in small fields, in PySCF (17 atoms): 1,343 s on 8 vCPUs (Intel Xeon).", "ωB97X-D3(BJ) single points of a neutral and its cation, with the neutral's Hartree–Fock orbitals and G0W0 levels, in PySCF (17 atoms): 447 s on 8 vCPUs (AMD EPYC)."]}